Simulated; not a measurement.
{"material": "Be₅Au on GaN(000-1)", "family": "contacts to nitride semiconductors", "design": {"semiconductor": "GaN", "face": "(000-1)", "contact": "Be5Au"}, "name": "Be₅Au on GaN(000-1)", "semiconductor": "GaN", "semiconductor_face": "(000-1)", "contact": "Be5Au", "contact_structure": "relaxed from COD 1510596", "contact_space_group": "F-43m", "spin": "none, so any magnetic order is left out", "terminating_element": null, "segregated_element": null, "method": "Periodic cells of alternating semiconductor and contact, each with two interfaces and its own orientation of the contact, which takes the strain. The learned potential PET-MAD chose each cell's endings and arrangement. Our DFT code then relaxed all but the semiconductor's middle in r²SCAN (PAW, 480 eV). A barrier joins r²SCAN's Fermi level to the bulk's HSE06 band edges through the electrostatic potential in that middle, with spin–orbit coupling in the valence edge. It is the named face's, and the interface energy is the mean of that face's and the opposite one's. The interface energy is against the bulk semiconductor and the strained contact, whose strain energy is the learned potential's, at the chemical potentials given, which are in the middle of any range that is left free, and against the pure element for any added atoms. That with no reservoir has each cell at the potentials that favour it least, of those that the two crystals allow. A relaxation has settled once its forces are under 0.12 eV/Å and the next step promises under 0.03 eV, or once they are under 0.35 eV/Å and two steps have gained under 0.03 eV.", "check_against_measurements": {"summary": "This method failed its comparison with measurements on such contacts. Against published electron barriers of 13 contacts on GaN and AlN, it was 1.16 eV off (root mean square), though studies of n-type and p-type layers differ by more than that among themselves. Within one study, the difference between two contacts was 1.00 eV off, which is worse than the 0.42 eV of predicting none. AlGaN₂, BN, most compounds and interface energies are unchecked. That comparison came before the search was made to favour stoichiometric faces, and a rerun of most of its cases was still worse than predicting none. The calculated gaps of GaN and AlN are 3.15 and 5.61 eV, against a measured 3.43 (Liu et al., MRS Proceedings) and 6.02 (Physical Review B 82, 075208, 2010). So these values are this method's, and aren't known to be a real contact's.", "properties": {}}, "notes": ["on this polar face the barrier is rough, as the potential's slope in the semiconductor's middle is followed in a straight line to the face", "every interface is clean and at 0 K; the search lets the outer 3 to 4 Å of each crystal mix, which for a reactive metal can take up most or all of the contact, as that may be only 11 Å thick", "the search is short and can miss the lowest arrangement, and the barriers have no image lowering or band bending", "the k-mesh is shifted to leave out the zone's centre, so states at a band's very edge aren't sampled; a negative barrier means that the Fermi level lies in the band, and its size is rough", "VASP supplied the band edges' small steps from the k-mesh to the true extrema, and the spin–orbit shift", "in choosing the cells, any more or less N than a stoichiometric face has was priced at whichever end of the semiconductor's range of chemical potentials favours it least", "the search could add or remove outer atoms, so the element that meets the contact needn't be the one that usually ends this face"], "caution": "Some of these results are doubtful; see the notes after them.", "electron_barrier_eV": 1.84, "hole_barrier_eV": 1.31, "hse06_band_gap_eV": 3.15, "interface_energy_J_per_m2": -0.46, "interface_energy_with_no_reservoir_J_per_m2": 0.37, "values_are": "means over the cells", "cells_without_a_result": 0, "barrier_standard_error_eV": 0.27, "barrier_standard_error_is": "from the 0.27 eV by which such a contact's cells usually scatter", "chemical_potentials_against_the_elements_eV": {"Ga": -0.65, "N": -0.65, "Be": -0.05, "Au": -0.27}, "cells": [{"contact_face": "(111)", "contact_strains_percent": [-2.2, -2.2], "area_angstrom2": 61.6, "formula": "Au16Be89Ga55N64", "electron_barrier_eV": 1.84, "hole_barrier_eV": 1.31, "interface_energy_J_per_m2": -0.46, "rough_electron_barrier_at_the_opposite_face_eV": 0.37, "depth_of_the_deepest_atom_whose_bonding_differs_from_the_bulks_angstrom": 5.2, "k_mesh": [4, 4, 1], "largest_force_eV_per_angstrom": 0.184, "relaxation_settled": true, "thickest_mixed_layer_angstrom": 2.8, "contact_atoms": 105, "contact_atoms_over_3.6_angstrom_from_the_semiconductors": 66, "structure_from_the_learned_potential": {"lattice_angstrom": [[6.377, 5.523, 0.0], [-7.971, 2.761, 0.0], [-1.252, -2.086, 38.551]], "species": ["Be", "Be", "Be", "Be", "Be", "Be", "Be", "Be", "Au", "Au", "Au", "Au", "Be", "Be", "Be", "Be", "Be", "Be", "Be", "Be", "N", "N", "N", "Be", "N", "N", "N", "N", "Be", "Be", "Be", "Be", "Ga", "Ga", "N", "N", "Ga", "Ga", "N", "N", "Ga", "Ga", "Ga", "N", "N", "N", "Ga", "Ga", "Ga", "Ga", "Ga", "Ga", "Ga", "N", "N", "N", "N", "N", "N", "N", "Ga", "Ga", "Ga", "Ga", "Ga", "Ga", "Ga", "N", "N", "N", "N", "N", "N", "N", "Ga", "Ga", "Ga", "Ga", "Ga", "Ga", "Ga", "N", "N", "N", "N", "N", "N", "N", "Ga", "Ga", "Ga", "Ga", "Ga", "Ga", "Ga", "N", "N", "N", "N", "N", "N", "N", "Ga", "Ga", "Ga", "Ga", "Ga", "Ga", "Ga", "N", "N", "N", "N", "N", "N", "N", "Ga", "Ga", "Ga", "Ga", "Ga", "Ga", "Ga", "N", "N", "N", "N", "N", "N", "N", "Ga", "Be", "Ga", "Ga", "Ga", "Ga", "Ga", "N", "N", "N", "N", "N", "N", "N", "Be", "Be", "Be", "Be", "Be", "Be", "Be", "N", "Be", "Be", "Be", "Be", "Be", "Be", "Be", "Be", "Au", "Au", "Au", "Au", "Be", "Be", "Be", "Be", "Be", "Be", "Be", "Be", "Be", "Be", "Be", "Be", "Be", "Be", "Be", "Be", "Be", "Be", "Be", "Be", "Au", "Au", "Au", "Au", "Be", "Be", "Be", "Be", "Be", "Be", "Be", "Be", "Be", "Be", "Be", "Be", "Be", "Be", "Be", "Be", "Be", "Be", "Be", "Be", "Au", "Au", "Au", "Au", "Be", "Be", "Be", "Be", "Be", "Be", "Be", "Be", "Be", "Be", "Be", "Be"], "cartesian_positions_angstrom": [[-1.789, 7.295, -14.171], [2.215, 5.809, -14.311], [-5.015, 4.461, -14.128], [-1.03, 3.063, -14.161], [1.49, 3.59, -13.651], [-5.869, 2.205, -13.637], [-2.623, 4.844, -13.566], [-1.804, 0.783, -13.562], [-0.194, 5.37, -13.333], [-3.454, 2.558, -13.425], [0.569, 1.346, -13.258], [3.809, 4.025, -13.198], [-1.98, 6.247, -12.005], [1.75, 6.354, -12.204], [0.039, 3.402, -11.98], [-3.07, 3.772, -11.565], [2.437, 3.518, -11.091], [-0.383, 6.798, -10.043], [4.364, 4.717, -10.677], [-2.993, 1.597, -10.451], [-1.968, 6.683, -10.47], [1.771, 6.485, -10.622], [0.803, 3.347, -10.534], [1.058, 1.705, -10.931], [-3.396, 3.278, -10.132], [3.47, 3.557, -9.948], [-6.514, 3.122, -10.018], [-1.673, 0.722, -10.086], [-4.931, 2.619, -10.401], [0.979, 5.086, -10.245], [-3.056, 5.74, -9.604], [-0.217, 0.051, -10.314], [-3.188, 3.488, -8.208], [3.138, 3.646, -8.09], [-3.076, 5.419, -7.738], [0.03, 5.488, -8.966], [-6.4, 3.563, -8.077], [-1.624, 0.777, -8.142], [-4.793, 2.662, -7.463], [6.366, 5.391, -7.44], [-1.274, 6.2, -7.57], [0.045, 3.472, -8.556], [1.397, 6.259, -7.703], [1.549, 2.695, -7.554], [-1.509, 2.697, -7.635], [3.127, 5.46, -7.422], [-4.773, 2.758, -5.483], [-3.197, 5.494, -5.488], [-1.546, 2.77, -5.595], [0.004, 5.542, -5.531], [-0.008, 0.005, -5.476], [1.555, 2.757, -5.55], [3.202, 5.513, -5.458], [-6.374, 3.684, -4.894], [3.18, 3.646, -4.928], [-3.156, 3.667, -4.935], [-1.641, 6.446, -4.856], [-1.59, 0.946, -4.9], [0.002, 3.689, -4.894], [1.614, 6.448, -4.845], [-6.377, 3.682, -2.917], [3.188, 3.682, -2.917], [-3.188, 3.682, -2.917], [-1.594, 6.443, -2.917], [-1.594, 0.92, -2.917], [0.0, 3.682, -2.917], [1.594, 6.443, -2.917], [-4.783, 2.761, -2.277], [-3.188, 5.522, -2.277], [-1.594, 2.761, -2.277], [0.0, 5.522, -2.277], [0.0, 0.0, -2.277], [1.594, 2.761, -2.277], [3.188, 5.522, -2.277], [-4.783, 2.761, -0.32], [-3.188, 5.522, -0.32], [-1.594, 2.761, -0.32], [0.0, 5.522, -0.32], [0.0, 0.0, -0.32], [1.594, 2.761, -0.32], [3.188, 5.522, -0.32], [-6.377, 3.682, 0.32], [3.188, 3.682, 0.32], [-3.188, 3.682, 0.32], [-1.594, 6.443, 0.32], [-1.594, 0.92, 0.32], [0.0, 3.682, 0.32], [1.594, 6.443, 0.32], [-6.377, 3.682, 2.277], [3.188, 3.682, 2.277], [-3.188, 3.682, 2.277], [-1.594, 6.443, 2.277], [-1.594, 0.92, 2.277], [0.0, 3.682, 2.277], [1.594, 6.443, 2.277], [-4.783, 2.761, 2.917], [-3.188, 5.522, 2.917], [-1.594, 2.761, 2.917], [0.0, 5.522, 2.917], [0.0, 0.0, 2.917], [1.594, 2.761, 2.917], [3.188, 5.522, 2.917], [-4.784, 2.762, 4.872], [-3.188, 5.524, 4.871], [-1.597, 2.766, 4.875], [0.008, 5.53, 4.868], [0.005, 0.003, 4.871], [1.595, 2.759, 4.868], [3.182, 5.529, 4.872], [-6.375, 3.685, 5.515], [3.185, 3.686, 5.501], [-3.196, 3.685, 5.506], [-1.59, 6.443, 5.502], [-1.594, 0.918, 5.498], [0.005, 3.689, 5.497], [1.592, 6.448, 5.526], [3.182, 3.693, 7.448], [0.01, 3.7, 7.441], [-1.589, 0.909, 7.446], [-1.587, 6.441, 7.45], [-3.232, 3.674, 7.468], [-6.347, 3.67, 7.479], [1.588, 6.481, 7.498], [-1.589, 2.768, 8.022], [-3.192, 5.538, 8.071], [-1.585, 8.279, 8.085], [1.59, 2.77, 8.102], [3.186, 5.522, 8.098], [-0.006, 5.523, 8.125], [-4.789, 2.767, 8.176], [-1.632, 2.786, 9.922], [-4.776, 2.78, 9.926], [-3.203, 5.503, 10.002], [-7.915, 2.765, 10.022], [1.593, 2.728, 10.038], [3.159, 5.552, 10.04], [0.027, 5.572, 10.085], [-3.274, 3.653, 10.504], [-1.554, 0.926, 10.58], [-6.268, 3.638, 10.618], [1.591, 6.545, 10.629], [-0.036, 3.678, 10.688], [-1.622, 6.454, 10.702], [3.177, 3.673, 10.702], [-3.135, 3.452, 12.036], [-1.697, 1.299, 12.078], [1.863, 6.826, 12.155], [-6.368, 3.574, 12.172], [3.308, 3.388, 12.238], [-0.056, 3.591, 12.256], [-1.699, 6.402, 12.277], [-3.08, 1.943, 12.725], [-3.056, 5.225, 13.839], [0.118, 1.51, 13.914], [-6.289, 2.281, 13.914], [-3.84, 2.758, 14.033], [1.028, 3.783, 14.065], [-2.392, 1.096, 14.056], [-0.609, 5.532, 14.039], [3.296, 4.237, 14.194], [-5.433, 4.636, 14.447], [-2.293, 7.488, 14.522], [1.671, 6.026, 14.739], [-1.407, 3.353, 14.747], [-3.054, 1.935, 15.978], [-7.046, 3.297, 15.866], [0.133, 4.683, 15.996], [-3.851, 6.06, 15.935], [3.716, 5.379, 15.954], [-0.297, 6.774, 15.916], [0.568, 2.596, 15.932], [-3.458, 4.018, 15.863], [-1.067, 1.24, 15.899], [-5.073, 2.618, 15.894], [2.128, 3.971, 15.991], [-1.887, 5.401, 15.913], [1.723, 6.056, 17.34], [-2.251, 7.439, 17.279], [-1.457, 3.297, 17.324], [-5.448, 4.672, 17.289], [-2.249, 0.996, 17.731], [-6.261, 2.392, 17.706], [0.933, 3.739, 17.744], [-3.068, 5.144, 17.708], [-0.671, 5.6, 18.145], [3.324, 4.217, 18.162], [-3.861, 2.841, 18.116], [0.133, 1.454, 18.127], [0.93, 6.98, 19.488], [4.915, 5.6, 19.509], [-2.262, 4.215, 19.495], [1.726, 2.833, 19.521], [1.329, 4.911, 19.504], [-2.66, 6.292, 19.51], [-1.863, 2.152, 19.501], [-5.844, 3.532, 19.498], [2.915, 6.293, 19.501], [-1.072, 7.673, 19.501], [-0.275, 3.525, 19.507], [-4.259, 4.906, 19.507], [-0.674, 5.606, 20.886], [3.33, 4.217, 20.922], [-3.854, 2.833, 20.916], [0.136, 1.451, 20.906], [1.721, 6.069, 21.255], [-2.26, 7.444, 21.274], [-1.475, 3.296, 21.265], [-5.443, 4.669, 21.28], [-3.063, 5.136, 21.708], [0.927, 3.759, 21.691], [-6.245, 2.378, 21.693], [-2.261, 0.998, 21.704], [-1.475, 6.529, 23.09], [2.528, 5.116, 23.043], [-4.651, 3.747, 23.111], [-0.644, 2.38, 23.053], [-1.091, 4.467, 23.052], [2.95, 3.063, 23.095], [-4.258, 1.694, 23.064], [-0.251, 0.32, 23.067], [0.494, 5.832, 23.025], [4.508, 4.46, 23.095], [-2.672, 3.051, 23.08], [1.337, 1.683, 23.076]]}, "structure_relaxed_in_r2scan": {"lattice_angstrom": [[6.377, 5.523, 0.0], [-7.971, 2.761, 0.0], [-1.34, -2.035, 38.392]], "species": ["Be", "Be", "Be", "Be", "Be", "Be", "Be", "Be", "Au", "Au", "Au", "Au", "Be", "Be", "Be", "Be", "Be", "Be", "Be", "Be", "N", "N", "N", "Be", "N", "N", "N", "N", "Be", "Be", "Be", "Be", "Ga", "Ga", "N", "N", "Ga", "Ga", "N", "N", "Ga", "Ga", "Ga", "N", "N", "N", "Ga", "Ga", "Ga", "Ga", "Ga", "Ga", "Ga", "N", "N", "N", "N", "N", "N", "N", "Ga", "Ga", "Ga", "Ga", "Ga", "Ga", "Ga", "N", "N", "N", "N", "N", "N", "N", "Ga", "Ga", "Ga", "Ga", "Ga", "Ga", "Ga", "N", "N", "N", "N", "N", "N", "N", "Ga", "Ga", "Ga", "Ga", "Ga", "Ga", "Ga", "N", "N", "N", "N", "N", "N", "N", "Ga", "Ga", "Ga", "Ga", "Ga", "Ga", "Ga", "N", "N", "N", "N", "N", "N", "N", "Ga", "Ga", "Ga", "Ga", "Ga", "Ga", "Ga", "N", "N", "N", "N", "N", "N", "N", "Ga", "Be", "Ga", "Ga", "Ga", "Ga", "Ga", "N", "N", "N", "N", "N", "N", "N", "Be", "Be", "Be", "Be", "Be", "Be", "Be", "N", "Be", "Be", "Be", "Be", "Be", "Be", "Be", "Be", "Au", "Au", "Au", "Au", "Be", "Be", "Be", "Be", "Be", "Be", "Be", "Be", "Be", "Be", "Be", "Be", "Be", "Be", "Be", "Be", "Be", "Be", "Be", "Be", "Au", "Au", "Au", "Au", "Be", "Be", "Be", "Be", "Be", "Be", "Be", "Be", "Be", "Be", "Be", "Be", "Be", "Be", "Be", "Be", "Be", "Be", "Be", "Be", "Au", "Au", "Au", "Au", "Be", "Be", "Be", "Be", "Be", "Be", "Be", "Be", "Be", "Be", "Be", "Be"], "cartesian_positions_angstrom": [[-1.661, 7.172, -14.084], [2.396, 5.624, -14.049], [-4.871, 4.274, -13.968], [-0.904, 2.941, -14.016], [1.639, 3.403, -13.496], [-5.724, 2.099, -13.491], [-2.442, 4.722, -13.501], [-1.663, 0.575, -13.44], [0.014, 5.297, -13.114], [-3.274, 2.36, -13.23], [0.658, 1.207, -13.11], [3.934, 3.786, -13.191], [-1.861, 6.256, -12.033], [1.77, 6.488, -11.934], [0.102, 3.3, -11.884], [-2.943, 3.776, -11.584], [2.506, 3.646, -11.05], [-0.527, 6.925, -9.88], [4.561, 4.791, -10.331], [-2.758, 1.505, -10.764], [-1.965, 6.734, -10.538], [2.036, 6.618, -10.353], [0.87, 3.373, -10.452], [1.217, 1.762, -10.83], [-3.37, 3.791, -10.101], [3.507, 3.696, -9.888], [-6.418, 3.126, -10.003], [-1.457, 0.835, -10.123], [-4.777, 2.802, -10.313], [0.813, 5.133, -10.424], [-3.197, 5.513, -10.173], [-0.08, 0.164, -10.785], [-3.095, 3.657, -8.152], [3.288, 3.648, -8.034], [-3.074, 5.459, -7.429], [0.062, 5.599, -8.985], [-6.34, 3.591, -8.07], [-1.479, 0.845, -8.18], [-4.691, 2.687, -7.532], [6.442, 5.409, -7.431], [-1.24, 6.183, -7.515], [0.151, 3.553, -8.5], [1.781, 6.423, -8.338], [1.635, 2.733, -7.527], [-1.443, 2.759, -7.638], [3.238, 5.52, -7.481], [-4.756, 2.723, -5.534], [-3.193, 5.497, -5.457], [-1.538, 2.78, -5.584], [-0.03, 5.541, -5.535], [-0.001, 0.004, -5.466], [1.584, 2.766, -5.535], [3.188, 5.539, -5.515], [-6.347, 3.679, -4.903], [3.18, 3.684, -4.902], [-3.162, 3.647, -4.904], [-1.648, 6.468, -4.8], [-1.593, 0.952, -4.904], [0.013, 3.688, -4.883], [1.592, 6.431, -4.873], [-6.377, 3.682, -2.917], [3.188, 3.682, -2.917], [-3.188, 3.682, -2.917], [-1.594, 6.443, -2.917], [-1.594, 0.92, -2.917], [0.0, 3.682, -2.917], [1.594, 6.443, -2.917], [-4.783, 2.761, -2.277], [-3.188, 5.522, -2.277], [-1.594, 2.761, -2.277], [0.0, 5.522, -2.277], [0.0, 0.0, -2.277], [1.594, 2.761, -2.277], [3.188, 5.522, -2.277], [-4.783, 2.761, -0.32], [-3.188, 5.522, -0.32], [-1.594, 2.761, -0.32], [0.0, 5.522, -0.32], [0.0, 0.0, -0.32], [1.594, 2.761, -0.32], [3.188, 5.522, -0.32], [-6.377, 3.682, 0.32], [3.188, 3.682, 0.32], [-3.188, 3.682, 0.32], [-1.594, 6.443, 0.32], [-1.594, 0.92, 0.32], [0.0, 3.682, 0.32], [1.594, 6.443, 0.32], [-6.377, 3.682, 2.277], [3.188, 3.682, 2.277], [-3.188, 3.682, 2.277], [-1.594, 6.443, 2.277], [-1.594, 0.92, 2.277], [0.0, 3.682, 2.277], [1.594, 6.443, 2.277], [-4.783, 2.761, 2.917], [-3.188, 5.522, 2.917], [-1.594, 2.761, 2.917], [0.0, 5.522, 2.917], [0.0, 0.0, 2.917], [1.594, 2.761, 2.917], [3.188, 5.522, 2.917], [-4.784, 2.765, 4.877], [-3.19, 5.525, 4.874], [-1.6, 2.77, 4.88], [0.005, 5.532, 4.874], [0.003, 0.004, 4.877], [1.595, 2.761, 4.874], [3.181, 5.528, 4.878], [-6.375, 3.686, 5.509], [3.187, 3.685, 5.502], [-3.196, 3.69, 5.509], [-1.595, 6.444, 5.5], [-1.595, 0.922, 5.492], [0.004, 3.691, 5.491], [1.592, 6.452, 5.519], [3.186, 3.691, 7.458], [0.008, 3.704, 7.44], [-1.592, 0.915, 7.444], [-1.597, 6.441, 7.456], [-3.231, 3.689, 7.478], [-6.347, 3.673, 7.478], [1.587, 6.484, 7.497], [-1.592, 2.775, 8.015], [-3.193, 5.544, 8.107], [-1.587, 8.284, 8.066], [1.586, 2.772, 8.088], [3.186, 5.525, 8.081], [-0.009, 5.528, 8.11], [-4.785, 2.772, 8.168], [-1.641, 2.794, 9.921], [-4.778, 2.776, 9.932], [-3.209, 5.51, 10.068], [-7.916, 2.772, 10.004], [1.579, 2.721, 10.03], [3.161, 5.564, 10.026], [0.025, 5.576, 10.072], [-3.274, 3.647, 10.548], [-1.554, 0.933, 10.561], [-6.267, 3.637, 10.603], [1.593, 6.55, 10.604], [-0.045, 3.681, 10.681], [-1.612, 6.471, 10.737], [3.15, 3.693, 10.712], [-3.113, 3.368, 12.076], [-1.671, 1.308, 12.069], [1.836, 6.802, 12.142], [-6.32, 3.445, 12.146], [3.028, 3.553, 12.26], [-0.056, 3.621, 12.255], [-1.432, 6.61, 12.305], [-3.085, 1.848, 12.731], [-3.005, 5.054, 13.925], [0.113, 1.392, 13.903], [-6.257, 2.146, 13.871], [-3.747, 2.689, 14.043], [1.086, 3.689, 14.026], [-2.387, 0.974, 14.031], [-0.559, 5.388, 14.026], [3.353, 4.13, 14.216], [-5.402, 4.516, 14.413], [-2.251, 7.335, 14.512], [1.706, 5.915, 14.771], [-1.359, 3.241, 14.746], [-3.016, 1.817, 15.968], [-7.019, 3.17, 15.816], [0.182, 4.553, 15.992], [-3.797, 5.948, 15.918], [3.749, 5.269, 15.941], [-0.258, 6.657, 15.901], [0.61, 2.482, 15.909], [-3.413, 3.894, 15.889], [-1.032, 1.122, 15.882], [-5.036, 2.51, 15.856], [2.182, 3.854, 15.984], [-1.84, 5.263, 15.933], [1.759, 5.926, 17.339], [-2.203, 7.316, 17.278], [-1.398, 3.205, 17.336], [-5.426, 4.562, 17.255], [-2.202, 0.885, 17.732], [-6.213, 2.284, 17.684], [0.98, 3.621, 17.741], [-3.014, 5.03, 17.724], [-0.611, 5.497, 18.15], [3.377, 4.103, 18.149], [-3.819, 2.73, 18.113], [0.183, 1.335, 18.116], [0.988, 6.867, 19.47], [4.97, 5.494, 19.504], [-2.201, 4.108, 19.489], [1.773, 2.723, 19.507], [1.393, 4.795, 19.492], [-2.61, 6.18, 19.502], [-1.806, 2.04, 19.501], [-5.793, 3.423, 19.472], [2.971, 6.19, 19.492], [-1.02, 7.558, 19.492], [-0.226, 3.408, 19.495], [-4.197, 4.793, 19.495], [-0.624, 5.497, 20.877], [3.365, 4.115, 20.91], [-3.824, 2.72, 20.848], [0.175, 1.346, 20.885], [1.784, 5.962, 21.249], [-2.202, 7.337, 21.272], [-1.402, 3.192, 21.276], [-5.38, 4.556, 21.252], [-3.0, 5.023, 21.717], [0.984, 3.656, 21.693], [-6.184, 2.267, 21.694], [-2.205, 0.897, 21.724], [-1.413, 6.454, 23.112], [2.572, 4.995, 23.056], [-4.587, 3.631, 23.061], [-0.566, 2.303, 23.096], [-1.019, 4.365, 23.078], [3.004, 2.952, 23.058], [-4.179, 1.565, 23.089], [-0.21, 0.219, 23.076], [0.568, 5.737, 23.061], [4.564, 4.357, 23.091], [-2.579, 2.946, 23.107], [1.392, 1.57, 23.056]]}}], "notes_on_the_results": {"notes": ["in cell 1 one or more of the contact's atoms have at least four N neighbours, as in their nitride, which the mixed layer's thickness can miss; the barrier is that of this reacted interface", "in cell 1 the two interfaces together hold much more N than the semiconductor's formula gives, as the search could add and remove atoms; a real contact with less N to draw on could have another barrier", "in its cell the two crystals have mixed, so the interface isn't abrupt: the barrier there is that of the mixed layer found, and not of the contact's own crystal and face, and the interface energy includes the heat of that reaction, as far as this thin cell and short search let it go", "the search could add or remove atoms at the chemical potentials given, as if from a reservoir, and the interface energy includes what that gained; had the two crystals been their only source, with pure elements left over, the same cells would give 0.37 J/m², or less if those elements reacted in turn"]}, "run_times": ["structure search with the learned potential PET-MAD (224 atoms): 1,696 s on 16 vCPUs (AMD EPYC).", "r²SCAN relaxation in our DFT code (224 atoms): 916 s on 16 vCPUs (Intel Xeon).", "r²SCAN single point in our DFT code (224 atoms): 2,872 s on 16 vCPUs (Intel Xeon)."]}